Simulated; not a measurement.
{"step": "Co(iPr-dad)2* → Co(iPr-dad)* + iPr-dad*", "covered_by": "Cl*, 8 in the cell, or 5.1 a nm²", "abbreviations": {"iPr-dad": "1,4-diisopropyl-1,4-diazabutadiene, C8H16N2"}, "face": "CoSi(100)", "about": "Part of a network of reactions for the thermal atomic layer deposition of CoSi on itself. The slab was cut from the crystal at rev-vdW-DF2's lattice (a = 4.419 Å), and is 7.5 Å thick, with its lowest 50% of atoms held and Co and Si outermost. In rev-vdW-DF2 it had the lowest surface energy, by only 1 to 3%, of 29 endings of 6 low-index faces that aren't polar, each in its smallest cell, at chemical potentials midway between those of the film's equilibria with its two neighbouring solids. In rev-vdW-DF2's tests of this slab with Cl, CO and an adatom, a finer k-mesh than the energies' moved an energy of adsorption by up to 0.008 eV (0.5%), a wider cell (where the site was the same) by 0.005 eV (0.3%), and more held layers by 0.01 eV (0.7%), where the percentages are of those energies' mean size. The clean slab has no moment in rev-vdW-DF2, but r²SCAN+rVV10 has a magnetic state that is 20 meV an atom lower, which isn't used.", "method": "Plane-wave PAW DFT in our DFT code. rev-vdW-DF2 made the structures and vibrations, from starts that learned potentials proposed, and r²SCAN+rVV10, optB88-vdW and RPBE are single points on those structures. optB88-vdW is close kin to rev-vdW-DF2, so their agreement shows little. RPBE has no dispersion, so it binds large fragments too weakly, to the slab and to each other. A star marks what is adsorbed. Energies are electronic, with no zero-point energy unless they say so. PET-MAD ran with D3 dispersion. The slab is Co64Si64, with its lowest 64 atoms held, in a cell of 1.56 nm² by 30 Å, with a dipole correction. Its k-mesh is 2×2 shifted for structures and 2×2 shifted for energies, which are extrapolated from a Gaussian smearing of 0.2 eV. Each energy had a search for lower electronic states. rev-vdW-DF2's also tested for a magnet, and the other methods have spin only where it found one. In a bond or a structure the slab's atoms are marked (s) and the layer's (l), and z is from the slab's highest atom under the layer alone. Atoms count as bonded within 1.22 times the sum of their covalent radii plus 0.1 Å, and hollows of different stacking aren't told apart. Wavenumbers are with the slab held still, so by the reduced mass the stretch of a bond to one of its atoms is too low, by up to about half where that atom is much the lighter. The layer is held still too, so the stretch of a heavy atom's bond to one of its light atoms can be several times too low. The layer's copies are spectators, and whatever the equation names is added to them. Every structure has that same count, which stay whole on the slab but are arranged anew, and its energy is taken against the layer alone, as its own search arranged it, which needn't be the lowest way. What is added can squeeze the spectators into the rest of a small cell, which can cost more than on a wide face at this coverage. Only a metal atom that is added, bare or in a complex, may bond to spectators, and not if one of its ligands is their like. Any other bond to one counts as another species, and so as another step. Whether such a layer would form, or last at a process's temperature, isn't tested here. Each reactant and product is at its lowest found, in a cell of its own with the whole layer. But Co(iPr-dad)2* was sought by landing the free molecule, so a lower form may lie behind a barrier. A path may pass through such a form, and the values still count from the given one.", "the_layer_alone_in_rev-vdW-DF2": {"copies_by_their_bonds": {"Cl to 1 Co and 1 Si": 8}}, "search": "The learned potential PET-MAD began 32 scans, tried tops in 160 further arrangements of the spectators, and refined the lowest. Another search began from a low pose of Co(iPr-dad)2* that DFT had relaxed. DFT tried only the lowest few paths, and a lower one may exist. Moves between sites, of the spectators too, are taken to be faster than the step.", "known_errors": ["Against 15 barriers of small molecules on Ru, Rh, Ir and NiAl, derived from measurements (three are those of functionals that match molecular beams, one of them RPBE), the mean absolute error was 0.41 eV (46% of the mean size) in rev-vdW-DF2, 0.50 (55%) in r²SCAN+rVV10, 0.35 (39%) in optB88-vdW and 0.16 (18%) in RPBE. On average rev-vdW-DF2 put the 7 from the gas 0.56 eV (77%) too low, the 5 splittings on the surface 0.29 eV (31%) too low and the 3 recombinations 0.28 eV (22%) too high. In rev-vdW-DF2, 29 differences between them of over 0.2 eV (0.87 on average) were 58% off, and 86% had the right sign. So rev-vdW-DF2 missed our pass mark (0.2 eV and 25%, with differences under 50% off and 85% right in sign). RPBE met it. Trends between faces are barely tested. No measured case had a halogen, a precursor or a large ligand, or was on Mo or a silicide.", "In all 26 whole reactions that were checked against tabulated enthalpies (of metal halides, carbonyls and RuO₄), all four methods put the way from the gaseous precursor to the film too far uphill, by a mean 1.6 to 1.9 eV a molecule (47% to 57% of the mean size). Their spread doesn't show this error, and how it's shared among the steps is unknown.", "That check is of clean faces. Among spectators only two values were checked, water's binding among O on Ru and CO's barrier to burning among O on Rh (with 0.44 of a layer, against the measured 0.5), and the mean absolute error was 0.18 eV (20% of the mean size) in rev-vdW-DF2, 0.33 (37%) in r²SCAN+rVV10, 0.18 (21%) in optB88-vdW and 0.27 (30%) in RPBE. These are too few for a pass.", "A lower arrangement may exist. A fragment that is no step's reactant has seldom had such a start.", "Of 161 random states and tops on covered faces, a search twice as long from another seed found one lower by over 0.1 eV for 29 (18%), by 1.12 eV at most, and only a higher one for 25. It found one for 1 of the 2 that had none.", "In 14 random cases with no spin in the narrower cells, VASP's r²SCAN+rVV10 gave the saddles' heights over their two ends within 0.008 eV of this program's on average (1.0% of their mean size), and 0.04 eV at worst."], "outcome": "The top is a saddle that was converged on DFT's forces, with a negative curvature along its mode. DFT relaxations from its two sides gave the structures before and after it. Those could stop at 0.05 eV/Å, so either may be a shelf and no true minimum. It's the highest point of a path of several stages, not all of which DFT followed.", "top_above_the_reactants_eV": {"covered": {"rev-vdW-DF2": 2.52, "optB88-vdW": 2.31, "RPBE": 3.47}, "clean": {"optB88-vdW": -0.3, "RPBE": 0.07}}, "top_above_the_free_molecule_eV": {"covered": {"rev-vdW-DF2": 0.61, "optB88-vdW": 0.04, "RPBE": 4.01, "range": "3.97 eV, 256% of their mean size (0.57 eV without RPBE)", "signs": "agree"}, "clean": {"rev-vdW-DF2": -2.51, "optB88-vdW": -2.59, "RPBE": 0.83}}, "rates": {"about": "By transition-state theory, at kT/h over the highest in free energy of the top and the two sides, with no tunnelling, diffusion or count of equivalent paths. Where two fragments meet, a constant is per site, and is to be multiplied by both coverages. The adsorbate's atoms vibrate harmonically on a rigid slab, with imaginary modes and those under 50 cm⁻¹ raised to that, which understates the entropy of what is loosely bound. They leave out the layer's own vibrations and the entropy of its arrangements. The products apart have no energy here, so no rise to them is counted.", "°C": [200, 300, 400], "forward": {"rev-vdW-DF2_zero_point_change_to_the_top_eV": -0.12, "rev-vdW-DF2_prefactor_over_the_top_at_300_°C_per_s": "9.4e+11", "log10_rate_constant_per_s": {"rev-vdW-DF2": [-13.6, -9.1, -5.9], "r²SCAN+rVV10": [-15.4, -10.6, -7.2], "optB88-vdW": [-11.4, -7.3, -4.4], "RPBE": [-23.7, -17.5, -13.1], "range": [12.3, 10.2, 8.7], "range_without_RPBE": [4.0, 3.3, 2.8]}}, "from_the_gas": {"about": "Of an ideal gas that is trapped at every collision, and then either leaves or takes this step, on 15 sites a nm². It assumes a free way to where the path begins, which may be a ready hole in the layer, so the real chance may be orders of magnitude lower.", "collisions_per_site_and_s_at_10_Pa": [4400.0, 4000.0, 3700.0], "log10_chance_per_collision_if_the_way_in_is_free": {"rev-vdW-DF2": [-16.9, -15.7, -14.7], "optB88-vdW": [-10.8, -10.6, -10.4], "RPBE": [-53.1, -45.5, -40.2], "range": [42.3, 34.9, 29.8], "range_without_RPBE": [6.1, 5.1, 4.3]}}}, "in_rev-vdW-DF2": {"apart": {"Co(iPr-dad)2*": "no bond to the slab; Co to a spectator's Cl"}, "along_the_path": {"before": {"eV_against_the_top_on_the_structures_mesh": -1.55, "parting_Co1–N38_Å": 1.86, "bonded": "N to 1 Si; H to 1 Co; Co to a spectator's Cl"}, "top": {"eV_against_the_top_on_the_structures_mesh": 0.0, "parting_Co1–N38_Å": 2.35, "bonded": "N to 1 Si; N to 1 Co and 1 Si; C to 1 Co; H to 1 Co; Co to a spectator's Cl"}, "after": {"eV_against_the_top_on_the_structures_mesh": -0.16, "parting_Co1–N38_Å": 3.37, "bonded": "N to 1 Si; N to 1 Co and 1 Si; C to 1 Co; H to 1 Co; Co to a spectator's Cl"}}, "at_the_top": {"bonds_to_the_slab_Å": {"N38–Si(s)": [1.97], "N43–Si(s)": [1.88], "N43–Co(s)": [2.18], "C44–Co(s)": [2.33], "H45–Co(s)": [1.76]}, "own_bonds_Å": {"C2–C6": 1.53, "C6–C8": 1.53, "Co1–N12": 1.94, "C6–N12": 1.48, "N12–C13": 1.31, "C13–C15": 1.42, "Co1–N17": 1.98, "C15–N17": 1.32, "N17–C18": 1.48, "C18–C20": 1.53, "C18–C24": 1.53, "C28–C32": 1.53, "Co1–H33": 1.75, "C32–H33": 1.16, "C32–C34": 1.52, "C32–N38": 1.5, "N38–C39": 1.4, "C39–C41": 1.36, "C41–N43": 1.41, "N43–C44": 1.5, "C44–H45": 1.16, "C44–C46": 1.52, "C44–C50": 1.52}, "bader_charge_e": -0.27, "bader_charges_e": {"Co1": 0.92, "C2": 0.03, "C6": 0.33, "C8": 0.02, "N12": -1.07, "C13": 0.54, "C15": 0.53, "N17": -1.08, "C18": 0.33, "C20": 0.02, "C24": 0.03, "C28": 0.01, "C32": 0.28, "C34": 0.0, "N38": -1.28, "C39": 0.34, "C41": 0.33, "N43": -1.33, "C44": 0.28, "C46": 0.02, "C50": 0.01}, "work_function_eV": {"the_layer_alone": 5.61, "with_it": 3.84}, "moment_of_the_cell_μB": 1.76, "wavenumbers_cm-1": "99i 46 54 55 65 87 90 97 102 110 117 130 143 149 154 165 171 179 191 197 216 222 236 239 242 246 256 261 270 282 291 295 309 319 322 333 356 379 381 398 399 429 438 458 470 482 488 506 560 593 602 667 693 738 792 797 814 843 853 862 876 879 889 894 909 910 921 926 926 929 929 947 997 1009 1056 1063 1064 1085 1090 1101 1102 1110 1134 1139 1145 1146 1148 1153 1191 1215 1245 1268 1272 1299 1315 1341 1343 1344 1346 1350 1361 1362 1363 1369 1378 1392 1405 1413 1418 1424 1426 1428 1429 1430 1435 1441 1444 1447 1451 1452 1456 1463 1471 1523 1528 1536 1545 2328 2337 2936 2938 2940 2944 2946 2949 2958 2962 2971 2973 3003 3006 3013 3014 3015 3016 3020 3022 3026 3028 3030 3039 3040 3047 3052 3056 3060 3065 3076 3083", "to_the_nearest_spectators_Å": ["Co1–Cl(l) 2.20", "H29–Cl(l) 2.57", "H29–Cl(l) 2.65"]}}, "notes": ["Co(iPr-dad)2* is bound differently on the clean face (H to 1 Co; N to 1 Si; C to 1 Co), so the two faces' values are of unlike states.", "Where a top lies below the reactants or the products, the barrier is only the rise to the higher of those.", "In RPBE the reactant lies above the free molecule at this structure, so barriers and rates from that state mean little there."], "doubts": ["Some of these results are doubtful; see the notes after them."], "notes_on_the_results": {"doubts": ["Co(iPr-dad)2* has a moment, but r²SCAN+rVV10 would make the whole slab a magnet. So that method ran without spin, and its energy includes rev-vdW-DF2's change with spin, of -0.04 eV.", "Co(iPr-dad)2* on the clean face has a moment, but r²SCAN+rVV10 would make the whole slab a magnet. So that method ran without spin, and its energy includes rev-vdW-DF2's change with spin, of -0.00 eV.", "The top, with the layer, moves an atom of the slab by about 1.4 Å, so it doesn't simply lie on the face as that was cut.", "The top has a moment, but r²SCAN+rVV10 would make the whole slab a magnet. So that method ran without spin, and its energy includes rev-vdW-DF2's change with spin, of -0.33 eV.", "The clean face's top has a moment, but r²SCAN+rVV10 would make the whole slab a magnet. So that method ran without spin, and its energy includes rev-vdW-DF2's change with spin, of -0.00 eV."]}, "run_times": ["a search for a fragment's layers with the learned potential PET-MAD (152 atoms): 6,152 s on 16 vCPUs (AMD EPYC).", "anneals by molecular dynamics, and relaxations with a learned potential, and not DFT (136 atoms): 141 s on one shared H100.", "relaxations with a learned potential, and not DFT (136 atoms): 2 s on one shared H100.", "rev-vdW-DF2 relaxation of a slab in our DFT code, 5 runs (136 atoms): 113 to 339 s each on 16 vCPUs (AMD EPYC, Intel Xeon).", "rev-vdW-DF2 single point on a slab in our DFT code, with a search for lower electronic states, 5 runs (136 to 189 atoms): 106 to 4,014 s each on 16 vCPUs (AMD EPYC, Intel Xeon).", "a search for a fragment's poses with the learned potential PET-MAD (181 atoms): 3,180 s on 16 vCPUs (Intel Xeon).", "a search for a step's saddles with the learned potential PET-MAD, 3 runs (181 to 189 atoms): 4,737 to 9,977 s each on 16 vCPUs (AMD EPYC, Intel Xeon).", "a search for a fragment's poses among spectators with the learned potential PET-MAD (189 atoms): 1,384 s on 16 vCPUs (Intel Xeon).", "rev-vdW-DF2 search for a saddle and its ends in our DFT code, with the learned potential PET-MAD choosing the steps, 2 runs (189 atoms): 33,421 to 39,925 s each on 16 vCPUs (AMD EPYC 9755, Intel Xeon).", "r²SCAN+rVV10 single point on a slab in our DFT code, with a search for lower electronic states, 2 runs (136 to 189 atoms): 252 to 522 s each on 16 vCPUs (AMD EPYC, Intel Xeon).", "optB88-vdW single point on a slab in our DFT code, with a search for lower electronic states, 2 runs (136 to 189 atoms): 62 to 2,317 s each on 16 vCPUs (AMD EPYC, Intel Xeon).", "RPBE single point on a slab in our DFT code, with a search for lower electronic states, 2 runs (136 to 189 atoms): 46 to 2,290 s each on 16 vCPUs (AMD EPYC, Intel Xeon).", "rev-vdW-DF2 relaxation of a held top in our DFT code, with the learned potential PET-MAD choosing the steps (189 atoms): 1,383 s on 16 vCPUs (AMD EPYC 9755).", "rev-vdW-DF2 force constants of an adsorbate by finite differences in our DFT code, 9 runs (189 atoms): 2,347 to 9,059 s each on 16 vCPUs (Intel Xeon)."]}